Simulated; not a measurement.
{"formula": "Tl2AgAsCl6", "space_group": "I4/m", "property": "Bader charges", "method": {"name": "r²SCAN+rVV10, with Bader's analysis of the density", "program": "our DFT code", "known_error": "In our tests on over 100 crystals, our DFT code's and VASP's mean charges of an element differed by 0.01 e in the median, and by about 0.3 e at most, in perchlorates, where our DFT code's match a calculation with all the electrons."}, "notes": ["A Bader charge is not an oxidation state: in a salt it's usually smaller, and in an alloy it also counts how the atoms share the space.", "Our own script averages the atoms' charges, and gives any maximum of the density on a bond between two like atoms of a non-metal or metalloid to those atoms.", "The values leave out spin–orbit coupling.", "The remaining notes are on the crystal's structure and ground state.", "r²SCAN+rVV10 puts Cu's and Ag's filled d levels too high, so such a compound's gap is typically 1 to 2 eV too narrow, and can close."], "structure": {"cell": {"a": 7.07, "c": 10.404}, "sites": [["Tl", "4d", 0, 0.5, 0.25], ["Ag", "2a", 0, 0, 0], ["As", "2b", 0, 0, 0.5], ["Cl", "4e", 0, 0, 0.2594], ["Cl", "8h", 0.2037, 0.3102, 0]], "relaxed_in": "r²SCAN+rVV10", "starting_structure": "a calculated one from the Alexandria database"}, "values": {"mean_charges_e": {"Tl": 0.8, "Ag": 0.66, "As": 1.33, "Cl": -0.6}, "mean_basin_volumes_Å3": {"Tl": 31.5, "Ag": 17.7, "As": 13.9, "Cl": 27.6}}, "ground_state": {"method": "r²SCAN+rVV10", "program": "our DFT code", "energy_above_hull_meV_per_atom": 13, "magnetic_order": "none"}, "notes_on_the_results": {"notes": ["The remaining notes are on the crystal's structure and ground state.", "The crystal's relaxation began in space group P-1 with 10 atoms in the primitive cell, and ended within 0.03 Å of the higher symmetry of space group I4/m."]}, "run_times": {"this_property": ["Our DFT code, r²SCAN+rVV10 single point with Bader charges (10 atoms, 150 k-points): 6 s on 16 vCPUs (AMD EPYC)."]}}